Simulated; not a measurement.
{"formula": "Ba2Zn3F10", "space_group": "C2/m", "property": "infrared spectrum", "method": {"name": "r²SCAN, from the harmonic vibrations at Γ and the Born charges", "program": "dft", "known_error": "In our tests of r²SCAN on 200 measured infrared and Raman lines of 41 crystals, half of the frequencies were within 1.6% and nine in ten within 7%, soft ones worst, but no intensity was compared with a measurement."}, "notes": ["By symmetry, the optical modes are 24Ag + 18Bg, seen in Raman spectra alone; and 18Au + 27Bu, seen in infrared spectra alone.", "Only a few kinds of bond are examined in naming a mode's motion, so it may also stretch others.", "The lines are at their harmonic, transverse frequencies, and a negative one is imaginary. Stability away from Γ wasn't calculated. Intensities are areas, averaged over directions and for a mole of the formula as it's written. A relative one has the largest as 100, and is null where symmetry forbids the line. Brackets give the direction of the field that is absorbed. Only the main shares of the kinetic energy are given.", "The remaining notes are on the crystal's structure and ground state.", "The gap of a halide in r²SCAN is typically 25 to 35% too narrow, by our tests."], "caution": "Some of these results are doubtful; see the notes after them.", "values": {"infrared_active_lines": 45, "strongest_line_cm-1": 205, "its_intensity_km_per_mol": 413, "total_intensity_km_per_mol": 3335, "highest_polar_longitudinal_frequency_cm-1": 505, "lines": [{"frequency_cm-1": -17, "symmetry": "Au (∥ b)", "relative_intensity": 0, "raman_active": false, "kinetic_energy": "F 82%, Ba 18%"}, {"frequency_cm-1": 61, "symmetry": "Bg", "relative_intensity": null, "raman_active": true, "kinetic_energy": "Ba 73%"}, {"frequency_cm-1": 62, "symmetry": "Au (∥ b)", "relative_intensity": 25, "raman_active": false, "kinetic_energy": "F 82%"}, {"frequency_cm-1": 64, "symmetry": "Bu (⊥ b)", "relative_intensity": 11, "raman_active": false, "kinetic_energy": "F 56%, Ba 30%"}, {"frequency_cm-1": 72, "symmetry": "Bu (⊥ b)", "relative_intensity": 11, "raman_active": false, "kinetic_energy": "Ba 51%, F 41%"}, {"frequency_cm-1": 73, "symmetry": "Ag", "relative_intensity": null, "raman_active": true, "kinetic_energy": "Ba 81%"}, {"frequency_cm-1": 74, "symmetry": "Bg", "relative_intensity": null, "raman_active": true, "kinetic_energy": "Ba 68%, F 25%"}, {"frequency_cm-1": 75, "symmetry": "Au (∥ b)", "relative_intensity": 5, "raman_active": false, "kinetic_energy": "Zn 53%, F 25%, Ba 22%"}, {"frequency_cm-1": 78, "symmetry": "Ag", "relative_intensity": null, "raman_active": true, "kinetic_energy": "Ba 82%"}, {"frequency_cm-1": 78, "symmetry": "Bu (⊥ b)", "relative_intensity": 4, "raman_active": false, "kinetic_energy": "Ba 48%, Zn 31%, F 20%"}, {"frequency_cm-1": 82, "symmetry": "Au (∥ b)", "relative_intensity": 0, "raman_active": false, "kinetic_energy": "Ba 69%, F 24%"}, {"frequency_cm-1": 87, "symmetry": "Bu (⊥ b)", "relative_intensity": 4, "raman_active": false, "kinetic_energy": "Zn 50%, Ba 32%, F 19%"}, {"frequency_cm-1": 96, "symmetry": "Ag", "relative_intensity": null, "raman_active": true, "kinetic_energy": "Ba 88%"}, {"frequency_cm-1": 105, "symmetry": "Bg", "relative_intensity": null, "raman_active": true, "kinetic_energy": "Zn 54%, F 30%, Ba 16%"}, {"frequency_cm-1": 109, "symmetry": "Bg", "relative_intensity": null, "raman_active": true, "kinetic_energy": "F 65%, Zn 33%"}, {"frequency_cm-1": 109, "symmetry": "Bu (⊥ b)", "relative_intensity": 6, "raman_active": false, "kinetic_energy": "Ba 66%, Zn 28%"}, {"frequency_cm-1": 112, "symmetry": "Ag", "relative_intensity": null, "raman_active": true, "kinetic_energy": "Ba 56%, F 31%"}, {"frequency_cm-1": 118, "symmetry": "Au (∥ b)", "relative_intensity": 46, "raman_active": false, "kinetic_energy": "F 67%, Ba 19%"}, {"frequency_cm-1": 125, "symmetry": "Bu (⊥ b)", "relative_intensity": 8, "raman_active": false, "kinetic_energy": "F 60%, Zn 20%, Ba 20%"}, {"frequency_cm-1": 126, "symmetry": "Ag", "relative_intensity": null, "raman_active": true, "kinetic_energy": "F 52%, Ba 38%"}, {"frequency_cm-1": 131, "symmetry": "Bg", "relative_intensity": null, "raman_active": true, "kinetic_energy": "F 64%, Ba 19%, Zn 18%"}, {"frequency_cm-1": 135, "symmetry": "Ag", "relative_intensity": null, "raman_active": true, "kinetic_energy": "F 37%, Ba 32%, Zn 31%"}, {"frequency_cm-1": 140, "symmetry": "Au (∥ b)", "relative_intensity": 3, "raman_active": false, "kinetic_energy": "Zn 50%, F 45%"}, {"frequency_cm-1": 140, "symmetry": "Bu (⊥ b)", "relative_intensity": 15, "raman_active": false, "kinetic_energy": "F 50%, Ba 26%, Zn 24%"}, {"frequency_cm-1": 141, "symmetry": "Bu (⊥ b)", "relative_intensity": 32, "raman_active": false, "kinetic_energy": "F 51%, Zn 28%, Ba 21%"}, {"frequency_cm-1": 142, "symmetry": "Bg", "relative_intensity": null, "raman_active": true, "kinetic_energy": "Zn 78%, F 20%"}, {"frequency_cm-1": 148, "symmetry": "Ag", "relative_intensity": null, "raman_active": true, "kinetic_energy": "F 49%, Zn 47%"}, {"frequency_cm-1": 149, "symmetry": "Bg", "relative_intensity": null, "raman_active": true, "kinetic_energy": "F 67%, Zn 30%"}, {"frequency_cm-1": 169, "symmetry": "Bu (⊥ b)", "relative_intensity": 35, "raman_active": false, "kinetic_energy": "F 77%, Zn 17%"}, {"frequency_cm-1": 170, "symmetry": "Au (∥ b)", "relative_intensity": 8, "raman_active": false, "kinetic_energy": "F 93%"}, {"frequency_cm-1": 171, "symmetry": "Ag", "relative_intensity": null, "raman_active": true, "kinetic_energy": "Zn 52%, F 45%"}, {"frequency_cm-1": 173, "symmetry": "Ag", "relative_intensity": null, "raman_active": true, "kinetic_energy": "F 88%"}, {"frequency_cm-1": 176, "symmetry": "Bu (⊥ b)", "relative_intensity": 4, "raman_active": false, "kinetic_energy": "Zn 57%, F 41%"}, {"frequency_cm-1": 178, "symmetry": "Ag", "relative_intensity": null, "raman_active": true, "kinetic_energy": "F 66%, Zn 33%"}, {"frequency_cm-1": 180, "symmetry": "Bg", "relative_intensity": null, "raman_active": true, "kinetic_energy": "F 54%, Zn 37%"}, {"frequency_cm-1": 180, "symmetry": "Au (∥ b)", "relative_intensity": 0, "raman_active": false, "kinetic_energy": "F 74%, Zn 19%"}, {"frequency_cm-1": 184, "symmetry": "Au (∥ b)", "relative_intensity": 2, "raman_active": false, "kinetic_energy": "F 93%"}, {"frequency_cm-1": 192, "symmetry": "Bg", "relative_intensity": null, "raman_active": true, "kinetic_energy": "F 98%"}, {"frequency_cm-1": 192, "symmetry": "Ag", "relative_intensity": null, "raman_active": true, "kinetic_energy": "F 59%, Zn 38%"}, {"frequency_cm-1": 193, "symmetry": "Bu (⊥ b)", "relative_intensity": 34, "raman_active": false, "kinetic_energy": "F 76%, Zn 21%"}, {"frequency_cm-1": 194, "symmetry": "Bg", "relative_intensity": null, "raman_active": true, "kinetic_energy": "F 79%, Zn 16%"}, {"frequency_cm-1": 197, "symmetry": "Au (∥ b)", "relative_intensity": 0, "raman_active": false, "kinetic_energy": "F 99%"}, {"frequency_cm-1": 198, "symmetry": "Ag", "relative_intensity": null, "raman_active": true, "kinetic_energy": "Zn 58%, F 37%"}, {"frequency_cm-1": 199, "symmetry": "Bg", "relative_intensity": null, "raman_active": true, "kinetic_energy": "F 90%"}, {"frequency_cm-1": 203, "symmetry": "Bu (⊥ b)", "relative_intensity": 16, "raman_active": false, "kinetic_energy": "F 75%, Zn 24%"}, {"frequency_cm-1": 205, "symmetry": "Bu (⊥ b)", "relative_intensity": 100, "raman_active": false, "kinetic_energy": "F 75%, Zn 24%"}, {"frequency_cm-1": 209, "symmetry": "Bu (⊥ b)", "relative_intensity": 51, "raman_active": false, "kinetic_energy": "F 68%, Zn 31%"}, {"frequency_cm-1": 219, "symmetry": "Bu (⊥ b)", "relative_intensity": 9, "raman_active": false, "kinetic_energy": "F 82%, Zn 16%"}, {"frequency_cm-1": 234, "symmetry": "Ag", "relative_intensity": null, "raman_active": true, "kinetic_energy": "F 76%, Zn 23%"}, {"frequency_cm-1": 237, "symmetry": "Ag", "relative_intensity": null, "raman_active": true, "kinetic_energy": "F 77%, Zn 21%"}, {"frequency_cm-1": 237, "symmetry": "Bg", "relative_intensity": null, "raman_active": true, "kinetic_energy": "F 97%", "motion": "stretches Zn–F"}, {"frequency_cm-1": 244, "symmetry": "Bg", "relative_intensity": null, "raman_active": true, "kinetic_energy": "F 94%"}, {"frequency_cm-1": 246, "symmetry": "Au (∥ b)", "relative_intensity": 5, "raman_active": false, "kinetic_energy": "F 88%"}, {"frequency_cm-1": 254, "symmetry": "Ag", "relative_intensity": null, "raman_active": true, "kinetic_energy": "Zn 54%, F 46%"}, {"frequency_cm-1": 255, "symmetry": "Bu (⊥ b)", "relative_intensity": 4, "raman_active": false, "kinetic_energy": "F 90%"}, {"frequency_cm-1": 257, "symmetry": "Au (∥ b)", "relative_intensity": 49, "raman_active": false, "kinetic_energy": "F 78%, Zn 22%", "motion": "stretches Zn–F"}, {"frequency_cm-1": 261, "symmetry": "Au (∥ b)", "relative_intensity": 11, "raman_active": false, "kinetic_energy": "F 85%"}, {"frequency_cm-1": 268, "symmetry": "Bg", "relative_intensity": null, "raman_active": true, "kinetic_energy": "F 96%", "motion": "stretches Zn–F"}, {"frequency_cm-1": 269, "symmetry": "Bu (⊥ b)", "relative_intensity": 3, "raman_active": false, "kinetic_energy": "F 91%"}, {"frequency_cm-1": 283, "symmetry": "Au (∥ b)", "relative_intensity": 19, "raman_active": false, "kinetic_energy": "F 89%", "motion": "stretches Zn–F"}, {"frequency_cm-1": 285, "symmetry": "Bu (⊥ b)", "relative_intensity": 9, "raman_active": false, "kinetic_energy": "F 86%"}, {"frequency_cm-1": 290, "symmetry": "Bu (⊥ b)", "relative_intensity": 2, "raman_active": false, "kinetic_energy": "F 86%", "motion": "stretches Zn–F"}, {"frequency_cm-1": 290, "symmetry": "Ag", "relative_intensity": null, "raman_active": true, "kinetic_energy": "F 94%"}, {"frequency_cm-1": 295, "symmetry": "Bg", "relative_intensity": null, "raman_active": true, "kinetic_energy": "Zn 59%, F 40%", "motion": "stretches Zn–F"}, {"frequency_cm-1": 298, "symmetry": "Ag", "relative_intensity": null, "raman_active": true, "kinetic_energy": "F 92%"}, {"frequency_cm-1": 322, "symmetry": "Bu (⊥ b)", "relative_intensity": 2, "raman_active": false, "kinetic_energy": "F 86%", "motion": "stretches Zn–F"}, {"frequency_cm-1": 328, "symmetry": "Au (∥ b)", "relative_intensity": 43, "raman_active": false, "kinetic_energy": "F 76%, Zn 24%", "motion": "stretches Zn–F"}, {"frequency_cm-1": 339, "symmetry": "Bu (⊥ b)", "relative_intensity": 0, "raman_active": false, "kinetic_energy": "F 78%, Zn 22%", "motion": "stretches Zn–F"}, {"frequency_cm-1": 340, "symmetry": "Ag", "relative_intensity": null, "raman_active": true, "kinetic_energy": "F 91%", "motion": "stretches Zn–F"}, {"frequency_cm-1": 348, "symmetry": "Bu (⊥ b)", "relative_intensity": 19, "raman_active": false, "kinetic_energy": "F 80%, Zn 20%", "motion": "stretches Zn–F"}, {"frequency_cm-1": 362, "symmetry": "Bg", "relative_intensity": null, "raman_active": true, "kinetic_energy": "F 90%", "motion": "stretches Zn–F"}, {"frequency_cm-1": 366, "symmetry": "Ag", "relative_intensity": null, "raman_active": true, "kinetic_energy": "F 86%", "motion": "stretches Zn–F"}, {"frequency_cm-1": 368, "symmetry": "Au (∥ b)", "relative_intensity": 4, "raman_active": false, "kinetic_energy": "F 85%", "motion": "stretches Zn–F"}, {"frequency_cm-1": 374, "symmetry": "Au (∥ b)", "relative_intensity": 44, "raman_active": false, "kinetic_energy": "F 91%", "motion": "stretches Zn–F"}, {"frequency_cm-1": 381, "symmetry": "Ag", "relative_intensity": null, "raman_active": true, "kinetic_energy": "F 82%, Zn 18%", "motion": "stretches Zn–F"}, {"frequency_cm-1": 388, "symmetry": "Bg", "relative_intensity": null, "raman_active": true, "kinetic_energy": "F 87%", "motion": "stretches Zn–F"}, {"frequency_cm-1": 390, "symmetry": "Bu (⊥ b)", "relative_intensity": 73, "raman_active": false, "kinetic_energy": "F 88%", "motion": "stretches Zn–F"}, {"frequency_cm-1": 404, "symmetry": "Bu (⊥ b)", "relative_intensity": 24, "raman_active": false, "kinetic_energy": "F 86%", "motion": "stretches Zn–F"}, {"frequency_cm-1": 405, "symmetry": "Ag", "relative_intensity": null, "raman_active": true, "kinetic_energy": "F 85%", "motion": "stretches Zn–F"}, {"frequency_cm-1": 407, "symmetry": "Bg", "relative_intensity": null, "raman_active": true, "kinetic_energy": "F 89%", "motion": "stretches Zn–F"}, {"frequency_cm-1": 415, "symmetry": "Bu (⊥ b)", "relative_intensity": 51, "raman_active": false, "kinetic_energy": "F 82%, Zn 18%", "motion": "stretches Zn–F"}, {"frequency_cm-1": 443, "symmetry": "Ag", "relative_intensity": null, "raman_active": true, "kinetic_energy": "F 91%", "motion": "stretches Zn–F"}, {"frequency_cm-1": 455, "symmetry": "Au (∥ b)", "relative_intensity": 7, "raman_active": false, "kinetic_energy": "F 96%", "motion": "stretches Zn–F"}, {"frequency_cm-1": 461, "symmetry": "Bu (⊥ b)", "relative_intensity": 1, "raman_active": false, "kinetic_energy": "F 95%", "motion": "stretches Zn–F"}, {"frequency_cm-1": 483, "symmetry": "Ag", "relative_intensity": null, "raman_active": true, "kinetic_energy": "F 92%", "motion": "stretches Zn–F"}, {"frequency_cm-1": 493, "symmetry": "Ag", "relative_intensity": null, "raman_active": true, "kinetic_energy": "F 96%", "motion": "stretches Zn–F"}, {"frequency_cm-1": 499, "symmetry": "Bu (⊥ b)", "relative_intensity": 4, "raman_active": false, "kinetic_energy": "F 97%", "motion": "stretches Zn–F"}]}, "structure": {"cell": {"a": 18.675, "b": 5.997, "c": 7.841, "beta": 111.48}, "sites": [["Ba", "4i", 0.1151, 0, 0.7206], ["Ba", "4i", 0.2197, 0, 0.314], ["Zn", "4g", 0, 0.2426, 0], ["Zn", "4i", 0.3238, 0, 0.9789], ["Zn", "4i", 0.4258, 0, 0.5468], ["F", "4e", 0.25, 0.25, 0], ["F", "4h", 0, 0.2754, 0.5], ["F", "4i", 0.0153, 0, 0.1868], ["F", "4i", 0.2628, 0, 0.7145], ["F", "4i", 0.3653, 0, 0.253], ["F", "4i", 0.4802, 0, 0.8188], ["F", "8j", 0.1123, 0.2365, 0.0314], ["F", "8j", 0.1495, 0.2597, 0.4751]], "relaxed_in": "r²SCAN", "starting_structure": "a calculated one from the Materials Project"}, "ground_state": {"method": "r²SCAN", "program": "dft", "energy_above_hull_meV_per_atom": 0, "magnetic_order": "none"}, "notes_on_the_results": {"notes": ["The Born charges, as means over directions and each element's atoms, are 2.67 for Ba, 2.26 for Zn and −1.21 for F. A line's dipole needn't follow from the mean Born charges, since their principal values run from −1.59 to −0.75 for F.", "The lowest vibration at Γ, at 17i cm⁻¹, is too near zero to tell whether the crystal would distort."]}, "run_times": {"this_property": ["r²SCAN DFPT Γ-point phonons, permittivity and Born charges with their ground state (30 atoms, 24 k-points, further k-points of its own for the field's response): 8.1 min on 4 vCPUs (Intel Xeon Platinum 8175M)."]}}